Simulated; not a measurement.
{"formula": "Sc5Hf5Ge6", "space_group": "Amm2", "property": "electric field gradients and quadrupole couplings", "method": {"name": "r²SCAN", "program": "dft", "known_error": "In our tests on 74 crystals, 83 quadrupole couplings of various elements lay typically 10% from the measured ones, and within 25% four times in five, though small ones can be far off."}, "notes": ["The gradients are for atoms at rest. Vzz is the tensor's principal value of largest size. A coupling is the size of eQVzz/h, for the isotope's tabulated quadrupole moment Q (Stone, IAEA, INDC(NDS)-0833, 2021). A site's number counts its element's sites in the structure's order.", "Spin–orbit coupling is left out, which can move the gradients at and beside Hf. In our tests it moved some heavy elements' by next to nothing, and Bi's in Bi₂Se₃ by over half."], "structure": {"cell": {"a": 5.641, "b": 13.709, "c": 7.94}, "sites": [["Sc", "2a", 0, 0, 0], ["Sc", "8f", 0.2508, 0.1669, 0.2533], ["Hf", "2b", 0.5, 0, 0.5073], ["Hf", "4d", 0, 0.1235, 0.6279], ["Hf", "4e", 0.5, 0.1234, 0.8746], ["Ge", "2a", 0, 0, 0.363], ["Ge", "2b", 0.5, 0, 0.1408], ["Ge", "4d", 0, 0.1943, 0.9476], ["Ge", "4e", 0.5, 0.1949, 0.5575]], "relaxed_in": "r²SCAN", "starting_structure": "a calculated one from the Materials Project"}, "values": {"sites": {"Sc1": {"Vzz_1e21_V_per_m2": -2.84, "asymmetry": 0.05, "Vzz_axis": "along b (towards a neighbouring Ge)", "isotope": "45Sc", "quadrupole_coupling_size_MHz": 15.1, "highest_NQR_line_MHz": 3.23}, "Sc2": {"Vzz_1e21_V_per_m2": 2.09, "asymmetry": 0.22, "Vzz_axis": "along a (towards a neighbouring Sc)", "isotope": "45Sc", "quadrupole_coupling_size_MHz": 11.1, "highest_NQR_line_MHz": 2.37}, "Hf1": {"Vzz_1e21_V_per_m2": -17.9, "asymmetry": 0.2, "isotope": "177Hf", "quadrupole_coupling_size_MHz": 1458, "highest_NQR_line_MHz": 311}, "Hf2": {"Vzz_1e21_V_per_m2": -19.1, "asymmetry": 0.04, "isotope": "177Hf", "quadrupole_coupling_size_MHz": 1556, "highest_NQR_line_MHz": 333}, "Hf3": {"Vzz_1e21_V_per_m2": -19.2, "asymmetry": 0.37, "isotope": "177Hf", "quadrupole_coupling_size_MHz": 1562, "highest_NQR_line_MHz": 330}, "Ge1": {"Vzz_1e21_V_per_m2": 8.71, "asymmetry": 0.18, "isotope": "73Ge", "quadrupole_coupling_size_MHz": 41.3, "highest_NQR_line_MHz": 6.87}, "Ge2": {"Vzz_1e21_V_per_m2": 7.3, "asymmetry": 0.28, "isotope": "73Ge", "quadrupole_coupling_size_MHz": 34.6, "highest_NQR_line_MHz": 5.73}, "Ge3": {"Vzz_1e21_V_per_m2": 7.36, "asymmetry": 0.25, "isotope": "73Ge", "quadrupole_coupling_size_MHz": 34.9, "highest_NQR_line_MHz": 5.79}, "Ge4": {"Vzz_1e21_V_per_m2": 8.18, "asymmetry": 0.22, "isotope": "73Ge", "quadrupole_coupling_size_MHz": 38.8, "highest_NQR_line_MHz": 6.43}}}, "ground_state": {"method": "r²SCAN", "program": "dft", "energy_above_hull_meV_per_atom": 23, "magnetic_order": "none"}, "notes_on_the_results": {"notes": ["At Hf1, Hf2, Hf3, Ge1, Ge2, Ge3 and Ge4, a coarser mesh of k-points may change the gradient by up to a quarter, or by 0.04 × 10²¹ V/m² where it is small."]}, "run_times": {"this_property": ["r²SCAN single point with electric field gradients, 2 runs (16 atoms): 56 s (300 k-points) and 98 s (576 k-points) on 16 vCPUs (Intel Xeon)."]}}